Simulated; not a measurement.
{"formula": "BiVO4", "space_group": "C2", "property": "band gap under pressure", "method": {"name": "r²SCAN, from cells of slightly less and more volume with the shape and atoms relaxed, at 0 K", "program": "dft", "known_error": "In our tests of r²SCAN on nine mostly stiff crystals without moments, the gap's dE/d ln V was on average 1.0 eV from the measured one and its dE/dP 7 meV per GPa, though a soft crystal's error per GPa can be many times that."}, "notes": ["The slopes leave out spin–orbit coupling, which can change them.", "The remaining notes are on the crystal's structure and ground state.", "With spin–orbit coupling a gap in r²SCAN is usually too narrow, so it needn't be nearer the real one than the gap without."], "caution": "Some of these results are doubtful; see the notes after them.", "values": {"gap_slope_with_pressure_meV_per_GPa": -25.9, "gap_slope_with_log_volume_eV": 0.56, "least_direct_gap_slope_with_log_volume_eV": 0.42, "hydrostatic_bulk_modulus_GPa": 21.5}, "measured": ["Measured on BiVO4 (C2/c): bulk modulus 150 GPa."], "structure": {"cell": {"a": 7.734, "b": 5.485, "c": 5.263, "beta": 123.84}, "sites": [["Bi", "2a", 0, 0, 0], ["V", "2b", 0, 0.4327, 0.5], ["O", "4c", 0.1212, 0.2621, 0.8354], ["O", "4c", 0.193, 0.6101, 0.5433]], "relaxed_in": "r²SCAN", "starting_structure": "a calculated one from the Materials Project"}, "ground_state": {"method": "r²SCAN", "program": "dft", "energy_above_hull_meV_per_atom": 51, "band_gap_eV": 3.26, "band_gap_with_spin_orbit_eV": 2.96, "magnetic_order": "none"}, "notes_on_the_results": {"notes": ["With 2% less and more volume (steps of 0.02 in ln V), and the shape and atoms relaxed, the pressure changes by +0.47 and −0.39 GPa, which is a bulk modulus of 21.5 GPa. Each 1% of volume changes a by 0.25%, b by 0.55% and c by 0.21%, and the angles too.", "The r²SCAN gap changes by −14 meV when squeezed and by +8 meV when stretched, so dE/d ln V is 0.56 eV and dE/dP is −25.9 meV per GPa. The two sides differ, so that slope is rough.", "The least direct gap changes by −9 meV when squeezed and by +8 meV when stretched, so its dE/d ln V is 0.42 eV and its dE/dP is −19.7 meV per GPa.", "A slope of under 1 eV in the volume is within the method's error, so even its sign is unsure.", "The remaining notes are on the crystal's structure and ground state.", "The crystal lies 51 meV per atom above another structure of this formula, one from the Materials Project in space group I4_1/a.", "Without spin–orbit coupling, a wide gap in r²SCAN of an oxide of Bi is typically within about 10% of the measured edge of absorption."]}, "run_times": {"this_property": ["r²SCAN relaxation in a fixed cell, 7 runs (6 atoms, 392 k-points): from 9 s (1 step) to 16 s (5 steps) on 16 vCPUs (AMD EPYC), summing to 84 s.", "r²SCAN single point with band energies, 3 runs (6 atoms, 100 k-points): from 9 s (bands at 69 k-points) to 9 s (bands at 68 k-points) on 4 vCPUs (AMD EPYC), summing to 27 s.", "Together these used 24 vCPU-minutes."]}}